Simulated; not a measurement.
{"formula": "Ba4FeRe2O12", "space_group": "C2/m", "property": "magnetic ground state among collinear orders", "method": {"name": "r²SCAN+U (U = 2.5 eV on Fe)", "program": "dft", "known_error": "On oxides and halides with a U in our tests, it told rightly whether a magnet has a net moment or is an antiferromagnet in 158 of 184, missed measured ordered moments by 0.3 μB on average, and gave an order to 10 of 11 that really have none. Its competing phases and elements may have used any of our builds. Put on one zero, their energies agreed within 0.13 meV per atom in nine of ten, but about one magnetic run in fifty ended in another state."}, "notes": ["The moments are spins alone, and a site's is that within a sphere whose radius is about 0.4 of its atom's shortest bond.", "A label such as O1 counts that element's sites, in the structure's order.", "The values with spin–orbit coupling rest on a further run, with no atom moved and the spins started along c. All the others leave it out.", "In our tests on oxides, the gap in r²SCAN with a U missed measured ones by 0.5 eV on average, and was about as often too wide as too narrow.", "With a U, an order of the d orbitals can distort a crystal far more than it really does."], "caution": "Some of these results are doubtful; see the notes after them.", "structure": {"cell": {"a": 9.86, "b": 5.77, "c": 9.874, "beta": 110.03}, "sites": [["Ba", "4i", 0.1301, 0, 0.3929], ["Ba", "4i", 0.2919, 0, 0.875], ["Fe", "2a", 0, 0, 0], ["Re", "4i", 0.4184, 0, 0.2588], ["O", "4i", 0.2137, 0, 0.1305], ["O", "4i", 0.3906, 0, 0.6362], ["O", "8j", 0.0486, 0.2681, 0.867], ["O", "8j", 0.1276, 0.268, 0.6376]], "relaxed_in": "r²SCAN+U (U = 2.5 eV on Fe)", "starting_structure": "a guess, made by putting other elements into another crystal's structure, and relaxing or resizing it with learned potentials"}, "values": {"magnetic_order": "antiferromagnetic", "kind_of_order_is_decided_in_this_method": true, "net_moment_μB_per_formula_unit": 0.0, "site_moments_μB": {"Fe": [3.5, -3.5], "O1": [0.04, -0.04], "O3": [0.04, -0.04]}, "with_spin_orbit": {"sizes_of_spin_moments_μB": {"Fe": 3.5}}, "without_it_on_the_same_k_points": {"sizes_of_spin_moments_μB": {"Fe": 3.5}}, "list_of_orders": [{"order": "the ground state's order (spins opposed in all of the Fe–Fe pairs at 5.69 Å, half at 5.74 Å and all at 9.86 Å)", "energy_meV_per_magnetic_atom": -1.3}, {"order": "spins opposed in all of the Fe–Fe pairs at 5.69 Å, half at 5.74 Å and none at 9.86 Å", "energy_meV_per_magnetic_atom": -1.2}, {"order": "spins opposed in none of the Fe–Fe pairs at 5.69 Å, none at 5.74 Å and all at 9.86 Å", "energy_meV_per_magnetic_atom": -0.1}, {"order": "parallel spins", "energy_meV_per_magnetic_atom": 0}]}, "ground_state": {"method": "r²SCAN+U", "program": "dft", "energy_above_hull_meV_per_atom": 0}, "notes_on_the_results": {"notes": ["By their coarse meshes of k-points, the list's energies can be several meV off.", "The crystal's relaxation began in space group R-3m with 19 atoms in the primitive cell, and didn't keep that symmetry.", "Spins are opposed in half of the Fe–Fe pairs at 5.71 Å and in all at 5.77 Å. The spins form alternating (−1 1 1) layers, 4.7 Å apart.", "This is the lowest state found from seven collinear starts. The list's distances and energies, per Fe, are from rougher runs with fewer k-points, on the structure to which parallel spins first relaxed. With the two compared states relaxed and with the full k-points, this state lies 6.9 meV per Fe below parallel spins. The list leaves out further states, from +1.0 up.", "Parallel spins gain 16.9 meV per Fe by a distortion that changes the crystal's symmetry, to which an opposed order led, and the comparison allows for that.", "The electrons with a U may settle in several states, and this is the lowest that a search found in this cell. The orbitals with a U have less symmetry than the starting structure, and the atoms were free to follow. A run that starts from free atoms' orbitals, with high parallel spins, ends instead in a metal. That lies 19 meV per atom above the lowest state that a search of the orbitals finds, with both on a starting guess that a learned potential had relaxed and DFT hadn't."]}}